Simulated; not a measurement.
{"formula": "CuMnFe4O8", "space_group": "F-43m", "property": "magnetocrystalline anisotropy and orbital moments", "method": {"name": "r²SCAN with spin–orbit coupling, by second variation with a local stand-in for r²SCAN's exchange–correlation kernel in the spins' response", "program": "dft", "known_error": "On 20 ferromagnetic metals in our tests, given their measured structures and orders, it had the measured easy direction for 15 and the anisotropy constant within a factor of two for 10, but another order can reverse its sign."}, "notes": ["The finest k-mesh has 343 points, with 92 empty bands and a smearing of 0.1 eV.", "An element's sites are numbered as they come in the structure.", "The remaining notes are on the crystal's structure and ground state.", "r²SCAN binds monovalent Cu in oxides too weakly against divalent Cu and the metal, by about 0.1 eV for each Cu atom in our test against measurement. So it makes Cu₂O unstable against CuO and Cu, though the real one is stable.", "r²SCAN+U can choose the wrong magnetic order, or give one to a crystal that really has none."], "caution": "The crystal's structure or ground state is in some doubt; see the notes after the results.", "structure": {"cell": {"a": 8.478}, "sites": [["Cu", "4a", 0, 0, 0], ["Mn", "4c", 0.25, 0.25, 0.25], ["Fe", "16e", 0.6249, 0.6249, 0.6249], ["O", "16e", 0.3864, 0.3864, 0.3864], ["O", "16e", 0.8652, 0.8652, 0.8652]], "relaxed_in": "r²SCAN+U (U = 1.7 eV on Mn and 2.5 eV on Fe)", "starting_structure": "a calculated one from the Materials Project"}, "values": {"anisotropy_constant_MJ_per_m3": null}, "ground_state": {"method": "r²SCAN+U", "program": "dft", "energy_above_hull_meV_per_atom": 64, "magnetic_order": "ferrimagnetic"}, "notes_on_the_results": {"notes": ["None of the figures below is given as a value, since it is an oxide or a halide that comes out as a metal, which is often false and then spoils the anisotropy.", "Spin–orbit coupling is added to the collinear state by second variation. In r²SCAN the spin moments within atomic spheres are Cu −0.36, Mn −3.78, Fe 3.86, O1 0.28, O2 0.25 μB. This calculation leaves out the U, so its moments and gap differ from the ground state's. The net spin moment gives μ₀M = 1.07 T.", "Orbital moments within atomic spheres, in second variation, with the spins along a, and positive where parallel to the atom's spin: Cu 0.120; Mn −0.003; Fe 0.012; O2 0.008 μB.", "In the calculated order, spins are parallel out to 3.00 Å, and opposed in all of the Fe–Mn pairs at 3.51 Å. The real crystal's pattern can be another.", "The remaining notes are on the crystal's structure and ground state.", "The ground state's Fermi level lies less than 0.1 eV below a gap of about 0.9 eV, with 1 hole between them for every 14 atoms.", "The crystal comes out as a metal with its U, which suits insulators: a U favours moments, and an order of charges or orbitals that would open a gap can be missed."]}, "run_times": {"this_property": ["r²SCAN single point with force-theorem magnetic anisotropy (14 atoms, 7×7×7 k-mesh, spin-polarised): 89 s on 4 vCPUs (Intel Xeon)."]}}